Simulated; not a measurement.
{"property": "XPS core-level shifts at a defect", "host": "silicon", "formula": "Si", "space_group": "Fd-3m", "defect": "In on a site of Si next to an interstitial Cu", "symbol": "In_Si–Cu_i(0)", "charge": 0, "series": ["Core-level shifts of Cu in silicon", "Core-level shifts of In in silicon", "Core-level shifts of the host's atoms around a guest on a site of Si next to an interstitial Cu in silicon"], "method": "Every value is calculated by DFT, and not measured, in the plane-wave PAW program VASP 6.6.1. The cell has 216 sites, on a lattice from r²SCAN in our DFT code, with one mean-value k-point, a cutoff of 320 eV, a finer grid for the density than usual and the PAW files Cu, In_d and Si_GW. The start is the lowest state of this charge in an earlier search of many sites, shapes and spins, in r²SCAN and HSE06. Its relaxation is in the meta-GGA r²SCAN, as a closed shell. That state's bonds, charges and core levels are used to choose at most three atoms, within 5.5 Å of the defect. On that structure, r²SCAN, the screened hybrid HSE06 and the GGA PBEsol give each one's binding energy as the difference of two total energies (ΔSCF), without and with a whole core hole. Its electron leaves the cell, the valence electrons relax, and the atoms and the other core electrons are held. The hole has no spin, and there is no spin–orbit coupling. Such an energy holds a constant of the PAW file, so only its shift is given, from a reference in the same supercell. Our own code aligns each cell with the perfect one by its far atoms' core levels, and takes out the potential of a charged defect's images, as Kumagai and Oba's point charges (Phys. Rev. B 89, 195205) in the crystal's calculated static permittivity. The warm-ups start from neutral atoms' density, which in a charged cell draws a harmless warning from VASP's mixer (BRMIX).", "definitions": "A positive shift is to a higher binding energy. It's that between two peaks of one sample, with one Fermi level, in the limit of few defects. A defect that moves the Fermi level also moves all the peaks together, which isn't counted. A charged defect's own potential is counted, with no screening by free carriers or by a nearby defect of the other sign. The initial-state part is from the Kohn–Sham core level in the ground state, and the screening part is the rest, which is negative where the electrons screen the hole better than at the reference. The final state is the one that an SCF with a closed shell reached, and there are no satellites, widths or intensities. Few atoms lie beside a dilute defect, so a shift doesn't show that its peak could be seen. A small v is a vacancy.", "lab_check": "This method missed its lab check, whose mark was a mean miss of 25%. On 36 shifts of a host's atom with one or two known bonds changed, r²SCAN's mean miss was 0.63 eV, or 56% of the measured shifts' mean size (59% in HSE06 and 52% in PBEsol). Of the 34 that were measured at 0.3 eV or more, it gave 33 the right sign and 1 almost no shift, but it gave the smaller shift of Si–H in silicon the wrong sign. All are lines of O, C, Si, Ge or As, so no metal's line was checked, and none was measured at a lone defect in a bulk crystal. They are of the same bond at a surface, at an interface or in a film, where its strain, screening and charge differ. Our shift was too large in 13 of the 14 where our defect was charged (mostly O–H), and too small in 15 of the 22 where it was neutral. On 6 shifts between two forms of a guest, mostly in heavily doped or implanted samples, r²SCAN's mean miss was 2.55 eV (89%), with every sign right. Most of that miss is from two shifts in SiO₂ between forms of opposite charge, which it made about 2.5 times too large.", "known_error": "In our tests in r²SCAN, a cell about twice as large moved 35 shifts at 16 charged defects by a mean 0.02 eV (1.5% of their mean size) and at most 0.08, and 12 shifts at 6 neutral ones by a mean 0.04 eV (6%) and at most 0.15, at a deep defect in silicon. A cutoff of 600 eV with harder PAW files for the light elements moved 20 shifts by a mean 0.01 eV (0.7%). Like atoms' core levels in the perfect cells differ by up to 0.04 eV, and mostly by under 0.01, so a shift of under 0.1 eV means little. Searching 61 defects again, with three times the random moves, found a lower state at 7 of their 183 stable charges (4%).", "notes": ["With one k-point, atoms that should be alike beside a deep defect in silicon can differ in their places and shifts, and the most shifted of them is the one given. ", "In our tests on a few gas molecules, the frozen core of this PAW file for Si made Si 2p shifts about 10% larger than all-electron ΔSCF's in PySCF with bonds to F or Cl, and about 20% with bonds to O."], "lines": [{"line": "Cu 2p", "atom": "Cu1", "which": "the defect's own Cu", "neighbours_in_r²SCAN": "9 Si at 2.41 to 2.85 Å and 1 In at 2.69 Å", "against": "the line of Cu_i(+1) in the same crystal", "shift_eV": {"r²SCAN": -0.51, "HSE06": -0.52, "PBEsol": -0.48}, "agreement_between_methods": "The three methods agree on the sign. They span 0.04 eV, or 8% of their mean size.", "parts_in_r²SCAN_eV": {"initial_state": -0.52, "screening": 0.01}, "alignment_and_images_included_in_r²SCAN_eV": -0.19, "reference_sites_in_r²SCAN": [{"neighbours": "10 Si at 2.41 to 2.77 Å"}]}, {"line": "In 3d", "atom": "In2", "which": "the defect's own In", "neighbours_in_r²SCAN": "4 Si at 2.50 to 2.60 Å and 1 Cu at 2.69 Å", "against": "the line of In_Si(-1) in the same crystal", "shift_eV": {"r²SCAN": 0.5, "HSE06": 0.51, "PBEsol": 0.46}, "agreement_between_methods": "The three methods agree on the sign. They span 0.05 eV, or 10% of their mean size.", "parts_in_r²SCAN_eV": {"initial_state": 0.5, "screening": 0.0}, "alignment_and_images_included_in_r²SCAN_eV": 0.25, "reference_sites_in_r²SCAN": [{"neighbours": "4 Si at 2.52 Å"}]}, {"line": "Si 2p", "atom": "Si3", "which": "the Si whose bonds the defect changes most, or one of several such, which is on or near a site of its own, 2.4 Å from the nearest part of the defect", "neighbours_in_r²SCAN": "3 Si at 2.33 to 2.36 Å, 1 Cu at 2.41 Å and 1 In at 2.60 Å", "against": "the line of Si in the perfect crystal", "shift_eV": {"r²SCAN": -0.29, "HSE06": -0.29, "PBEsol": -0.25}, "agreement_between_methods": "The three methods agree on the sign. They span 0.04 eV, or 14% of their mean size.", "parts_in_r²SCAN_eV": {"initial_state": -0.2, "screening": -0.09}, "alignment_and_images_included_in_r²SCAN_eV": 0.06, "reference_sites_in_r²SCAN": [{"neighbours": "4 Si at 2.36 Å"}]}], "structure_in_r²SCAN": {"shape": "One Cu lies between the sites, with 9 Si at 2.41 to 2.85 Å and 1 In at 2.69 Å. One In lies on a 4-fold site of Si, with 4 Si at 2.50 to 2.60 Å and 1 Cu at 2.69 Å. Those two atoms are 2.69 Å apart.", "largest_force_eV_per_Å": 0.03, "triplet_above_the_closed_shell_at_this_structure_and_k_point_eV": 0.91, "nearest_and_most_shifted_atoms": {"columns": "atom, x, y and z (Å from the defect's middle), and initial-state shift (eV; Cu 2p, In 3d and Si 2p) from its own site in the perfect crystal, or for one of the defect's own atoms from its reference", "rows": ["Cu1 -0.002 -0.003 -1.343 -0.52", "In2 0.002 0.003 1.344 +0.50", "Si3 -1.492 -1.491 -0.165 -0.20", "Si4 1.496 1.497 -0.168 -0.18", "Si5 1.391 -1.383 -2.841 +0.27", "Si6 -1.384 1.392 -2.841 +0.27", "Si7 -1.469 1.478 2.729 -0.46", "Si8 1.477 -1.468 2.730 -0.46", "Si9 -0.021 -2.770 -1.487 +0.13", "Si10 -2.772 -0.020 -1.487 +0.13", "Si11 2.776 0.027 -1.487 +0.13", "Si12 0.025 2.778 -1.487 +0.13", "Si13 0.003 0.004 -4.193 +0.23", "Si14 0.022 -2.748 4.027 -0.10", "Si15 -2.750 0.023 4.027 -0.10", "Si16 2.756 -0.016 4.029 -0.10", "Si17 2.751 -2.744 -4.201 +0.18", "Si18 -2.745 2.752 -4.201 +0.18"]}, "references": {"Cu_i(+1)": "One Cu lies between the sites, with 10 Si at 2.41 to 2.77 Å.", "In_Si(-1)": "One In lies on a 4-fold site of Si, with 4 Si at 2.52 Å."}, "primitive_cell_Å": ["0.0000 2.7221 -2.7221", "-2.7221 -2.7221 0.0000", "0.0000 2.7221 2.7221"], "supercell_matrix": [[-3, -6, -3], [-3, 0, 3], [-3, 0, -3]], "nearest_image_Å": 16.3}, "run_times": ["r²SCAN relaxation in VASP, with core levels and a triplet's single point, 3 runs (216 to 217 atoms): 1,037 to 1,435 s each on 16 vCPUs (AMD EPYC, Intel Xeon).", "r²SCAN relaxation of the perfect cell in VASP, with core levels (216 atoms): 389 s on 16 vCPUs (AMD EPYC).", "r²SCAN single point in VASP, and its Bader charges in critic2 (216 atoms): 1,097 s on 16 vCPUs (AMD EPYC).", "r²SCAN single points without a core hole and with each, in VASP, from a semilocal warm-up, 4 runs (216 to 217 atoms): 558 to 7,165 s each on 16 vCPUs (AMD EPYC, Intel Xeon).", "HSE06 single point without a core hole, in VASP, from a semilocal warm-up, 4 runs (216 to 217 atoms): 1,186 to 1,888 s each on 16 vCPUs (AMD EPYC).", "HSE06 single point with a core hole, in VASP, from a semilocal warm-up, 6 runs (216 to 217 atoms): 860 to 2,484 s each on 16 vCPUs (AMD EPYC, Intel Xeon).", "PBEsol single points without a core hole and with each, in VASP, from a semilocal warm-up, 4 runs (216 to 217 atoms): 687 to 772 s each on 16 vCPUs (AMD EPYC, Intel Xeon).", "PBEsol single point without a core hole, in VASP, from a semilocal warm-up (216 atoms): 176 s on 16 vCPUs (AMD EPYC)."]}